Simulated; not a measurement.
{"formula": "RbMnOsO6", "space_group": "P312", "property": "Mössbauer parameters", "of": {"nucleus": "189Os"}, "method": {"name": "r²SCAN", "program": "dft", "known_error": "These runs use the DFT code's usual PAW data, as the ground state did."}, "notes": ["The parameters are for atoms at rest. Velocities are for the γ ray of 36.2 keV. The coupling is eQVzz, for the ground level's tabulated quadrupole moment Q of +860 mb (Stone, IAEA, INDC(NDS)-0833, 2021).", "The hyperfine field rests on the calculated magnetic order, leaves out its orbital and dipolar parts, which can be as large, and isn't given as a value. It has hardly been tested at this nucleus, and may be several times off.", "The isomer shift is against a source of ¹⁸⁹Ir, from the density at the nucleus by a straight line that is fitted to the measured shifts of 5 sites. So few sites, none of them in an alloy, make the known error itself unsure, and three of them are complex ions, which we calculated in salts of our own choice. We haven't compared this nucleus's calculated couplings with measured ones.", "Spin–orbit coupling is left out, which can move the gradients at and beside Os. In our tests it moved some heavy elements' by next to nothing, and Bi's in Bi₂Se₃ by over half.", "The gradients are those of the magnetic state, whose order, uneven filling of the orbitals or slight distortion can give a site a gradient or an asymmetry that the structure's symmetry forbids.", "The gradient at Os depends on how its open d shell is filled, which spin–orbit coupling, left out here, can change. In our tests on four salts of Fe with nearly degenerate d orbitals, the splittings were mostly 1.6 to 3 times too large.", "The remaining notes are on the crystal's structure and ground state.", "With spin–orbit coupling a gap in r²SCAN is usually too narrow, so it needn't be nearer the real one than the gap without.", "The magnetic orders were compared without spin–orbit coupling, which is strong on Os, and can change which is lowest.", "r²SCAN can choose the wrong magnetic order, or give one to a crystal that really has none."], "caution": "The crystal's structure or ground state is in some doubt; see the notes after the results.", "structure": {"cell": {"a": 5.076, "c": 6.237}, "sites": [["Rb", "1a", 0, 0, 0], ["Mn", "1d", "1/3", "2/3", 0.5], ["Os", "1f", "2/3", "1/3", 0.5], ["O", "6l", 0.3986, 0.0002, 0.67]], "relaxed_in": "r²SCAN", "starting_structure": "a calculated one from the Alexandria database"}, "values": {"sites": {"Os": {"isomer_shift_mm_per_s": -1.77, "quadrupole_coupling_mm_per_s": -21.74, "Vzz_1e21_V_per_m2": -30.5, "asymmetry": 0.19, "Vzz_axis": "along c", "contact_hyperfine_field_T": null}}}, "ground_state": {"method": "r²SCAN", "program": "dft", "energy_above_hull_meV_per_atom": 64, "magnetic_order": "antiferromagnetic"}, "notes_on_the_results": {"notes": ["At Os the calculation gives a contact hyperfine field of size 25.0 T.", "By Löwdin's projections in the DFT code, Os's d orbitals hold 5.48 electrons, and dxy + dx²−y² − (dxz + dyz)/2 − dz² is −0.24, with z along the axis of Vzz. These counts move charge from anions to cations, so they compare only between sites with like neighbours, and to about 0.03 electron. A positive imbalance makes Vzz more positive, but uneven p orbitals, which aren't counted, often outweigh it.", "The remaining notes are on the crystal's structure and ground state.", "In its magnetic order, a distortion shifts atoms by up to 0.05 Å, which is averaged out in the structure that is given.", "The ground state's band edges weren't searched for again with spin–orbit coupling, so its gap with that may be too wide.", "Without a U, the gap in r²SCAN of a compound with moments on an open d shell can be several times too narrow."]}, "run_times": {"this_property": ["r²SCAN single point with electric field gradients (36 atoms, 128 k-points, spin-polarised): 2.6 min on 16 vCPUs (Intel Xeon).", "r²SCAN single point (36 atoms, 128 k-points, spin-polarised): 4.6 min on 16 vCPUs (Intel Xeon).", "Together these used 1.9 vCPU-hours."]}}